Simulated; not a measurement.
{"material": "amorphous CaMgSi₂O₆", "defect": "Ti in place of Mg", "method": "These results are calculated by density functional theory, in the hybrid HSE06 unless a key names another functional. The film is modelled by 6 periodic cells, with no surface, which were chosen from 8 for a low energy, a wide gap and few dangling bonds. First the learned potential PET-MAD-S 1.6 quenched them from the melt at about 70 K/ps, with springs to keep hot anions from pairing. r²SCAN then aged each by keeping whichever of over 100 local disturbances lowered it, and r²SCAN+rVV10 relaxed it to zero stress. Plain r²SCAN then relaxed its atoms once more. Each site is a random Mg atom of a cell. The film only relaxes about the defect, and isn't melted or annealed with it, so an impurity that was there during growth may be bonded otherwise. Our plane-wave PAW DFT code relaxed each charge at fixed volume and spin, first in r²SCAN (500 eV) from distorted starts and from the neighbouring charges' structures, and then in HSE06 (450 eV) from the best of those, at the k-point (¼, ¼, ¼), with Γ too for the band edges. Spin–orbit coupling and zero-point motion are left out. Charged cells have Kumagai and Oba's correction, and vertical levels that of Gake et al., both in our own code, with the film's dielectric constants from perturbation theory in r²SCAN, at Γ in one to three of its cells.", "known_error": "In our tests, mostly on vacancies, H and main-group guests in oxides and nitrides, a site's thermodynamic level in HSE06 moved by 0.05 eV in VASP at the same structures (root mean square), by 0.2 in a cell four times as large, and by 0.2 with 60% more starts, which moved a mean of six sites by 0.1. Most hardly moved, and a few by 1 eV or more. Those starts moved HSE06's vertical levels by 0.4 eV, and formation energies in both HSE06 and r²SCAN by 0.2, apart from two sites in Si₃N₄. Where we compared them, HSE06's gaps of such cells lay from about 1.5 eV under measured ones (SiO₂ and AlN) to about 1 over (Nb₂O₅), so whether a level near an edge is in a real film's gap isn't settled.", "check_against_measurements": "In HSE06, eleven vertical levels in amorphous oxides were 0.9 eV from measured absorption, photoemission and detrapping energies (root mean square), which misses our bar of 0.6, though an absorption also has the attraction that these leave out. The error in a change was 1.2 eV, against 2.1 for predicting none. HSE06's thermodynamic levels in two silicate glasses failed against redox potentials in melts: under 80% of pairs were in order, and changes were worse than predicting none. A melt compensates each charge and these cells don't, and the errors follow the defect's charge, by about 1 eV for each unit.", "warnings": ["Some of these results are doubtful; see the notes after them."], "definitions": "A level is the Fermi level at which two relaxed charges are equal in energy, whatever barrier lies between them. A vertical level keeps the atoms of its first charge, and has no attraction between electron and hole. Each method's edges are its own highest filled and lowest empty levels of the same cell with nothing added. They can be tail states, and they and the film's own traps can lie on the miscoordinated atoms that a fast quench leaves. U is the level at which a charge gains an electron less that at which it loses one. It is given only at sites where every carrier is on or beside the defect, and the spin on the Ti changes in both steps with no bond between anions made or broken, so its mean needn't be the difference of the mean levels. A carrier counts as spread if under about half of it lies in a sphere of 15 atoms' volume. So small a cell can't hold a shallow, hydrogen-like state. A state with no unpaired electron is spin-restricted. Each method has its own state of each charge, which is the lowest that it found, except that one with a spread carrier has to be 0.7 eV lower to count, and one with a carrier trapped elsewhere 0.5 eV. Charges that weren't tried can be lower, as the film itself can trap further carriers. A bond is any contact within 0.45 Å of the covalent radii's sum that no third atom bridges at over 80°. Formation energies have the Fermi level at the method's own valence edge, and exchange atoms with ω-Ti and hcp Mg. They leave out what the glass itself gained, where undoing the defect shows a gain. If the Ti held all the change, its formal valence would be the charge plus 2. An atom's spin or share is that in its Voronoi cell.", "charges_tried": ["+2", "+1", "0", "−1"], "site": "5 of 6", "place_angstrom": [7.77, 0.55, 7.59], "bonds_of_the_Mg_that_was_there_in_r2scan": "O at 1.93, O at 1.97, O at 1.98, O at 2.00 Å", "the_host_cells_atoms_by_number_of_bonds_in_r2scan": {"Ca": {"4": 1, "5": 4, "6": 5, "7": 1}, "Mg": {"4": 6, "5": 5}, "O": {"2": 14, "3": 38, "4": 14}, "Si": {"4": 22}}, "structure_before_relaxing_made_from_the_r2scan_host": {"lattice_angstrom": [[11.967, 0.106, -0.115], [0.1, 10.914, -0.026], [-0.113, -0.025, 11.559]], "positions_angstrom": {"Ca1": [10.68, 0.84, 4.93], "Ca2": [10.38, 6.93, 8.04], "Ca3": [8.0, 7.11, 5.11], "Ca4": [2.6, 7.71, 8.1], "Ca5": [9.74, 2.95, 8.78], "Ca6": [11.93, 10.57, 9.43], "Ca7": [3.13, 4.91, -0.51], "Ca8": [3.09, 10.17, 3.63], "Ca9": [3.44, 1.02, 0.13], "Ca10": [1.26, 2.29, 2.52], "Ca11": [7.05, 3.71, 0.13], "Mg12": [3.2, 10.95, 8.51], "Mg13": [5.97, 0.46, 1.92], "Mg14": [1.78, 2.19, 5.85], "Mg15": [9.65, 5.8, 11.18], "Mg16": [6.1, 4.9, 3.66], "Mg17": [6.27, 10.12, 4.86], "Mg18": [2.05, 7.21, 5.06], "Mg19": [8.3, 3.96, 5.83], "Mg20": [3.55, 5.01, 6.88], "Mg21": [0.62, 7.29, 11.26], "O22": [2.12, 6.47, 0.74], "O23": [6.1, 7.98, 6.57], "O24": [10.55, 4.26, 2.96], "O25": [1.49, 3.61, 9.68], "O26": [10.66, 9.17, 8.33], "O27": [1.07, 6.66, 6.7], "O28": [7.31, 2.41, 7.1], "O29": [11.46, 9.52, 5.84], "O30": [1.91, 4.2, 6.29], "O31": [4.59, 0.1, 9.98], "O32": [2.9, 1.54, 4.2], "O33": [6.42, 5.84, 8.71], "O34": [1.98, 8.71, 2.14], "O35": [8.31, 2.87, 2.39], "O36": [10.97, 4.6, 10.25], "O37": [9.15, 8.69, 1.79], "O38": [3.12, 3.25, 1.27], "O39": [11.46, 5.18, 5.25], "O40": [9.89, 3.03, 5.29], "O41": [0.36, 2.76, 4.46], "O42": [8.95, 1.5, 0.33], "O43": [0.95, 6.22, 9.69], "O44": [8.2, 5.08, 3.82], "O45": [7.08, 10.7, 11.12], "O46": [5.89, 6.64, 4.38], "O47": [4.18, 9.32, 7.85], "O48": [6.55, 9.13, 1.92], "O49": [1.08, 9.21, 11.2], "O50": [11.73, 1.9, 8.66], "O51": [10.8, 7.52, 0.08], "O52": [6.33, 10.57, 6.73], "O53": [4.3, 7.61, 1.7], "O54": [8.78, 5.07, 1.12], "O55": [9.37, 8.07, 6.44], "O56": [4.69, 8.96, 4.64], "O57": [5.39, 0.65, 3.81], "O58": [2.53, 6.46, 3.4], "O59": [1.98, 9.09, 5.3], "O60": [5.54, 4.67, 1.69], "O61": [5.01, 3.85, 7.72], "O62": [3.73, 5.74, 8.77], "O63": [2.35, 1.84, 7.76], "O64": [3.76, 6.78, 6.05], "O65": [5.07, 4.19, 10.42], "O66": [8.1, 4.1, 9.81], "O67": [4.42, 10.3, 1.46], "O68": [1.59, 0.3, 1.57], "O69": [5.44, 2.1, 1.11], "O70": [6.6, 9.35, 8.93], "O71": [1.49, 9.81, 7.85], "O72": [7.96, 0.22, 2.34], "O73": [9.69, 9.98, 11.12], "O74": [11.76, 4.79, 7.79], "O75": [4.74, 3.21, 3.48], "O76": [10.44, 1.24, 2.68], "O77": [5.33, 8.7, 11.15], "O78": [1.85, 0.92, 10.04], "O79": [4.78, 2.12, 5.92], "O80": [8.83, 6.58, 9.59], "O81": [9.38, 10.84, 6.54], "O82": [0.83, 0.53, 5.78], "O83": [6.37, 4.15, 5.5], "O84": [8.7, 5.12, 7.4], "O85": [11.53, 9.66, 1.51], "O86": [8.68, 0.86, 9.35], "O87": [7.88, 9.22, 4.13], "Si88": [1.13, 9.75, 1.18], "Si89": [5.02, 7.55, 5.34], "Si90": [1.34, 2.06, 9.0], "Si91": [8.97, 4.41, 2.56], "Si92": [5.87, 9.97, 10.25], "Si93": [5.93, 3.07, 6.6], "Si94": [0.62, 5.13, 6.54], "Si95": [7.99, 5.42, 8.86], "Si96": [8.51, 0.27, 10.81], "Si97": [5.75, 9.29, 7.52], "Si98": [1.03, 9.93, 6.27], "Si99": [5.13, 4.92, 9.01], "Si100": [0.3, 4.76, 9.48], "Si101": [9.05, 1.46, 1.98], "Si102": [7.99, 9.47, 2.58], "Si103": [4.65, 3.35, 1.82], "Si104": [5.11, 8.87, 1.17], "Si105": [4.47, 1.86, 4.36], "Si106": [11.04, 3.81, 4.46], "Si107": [10.33, 8.93, 0.7], "Si108": [10.13, 9.44, 6.83], "Si109": [2.72, 7.21, 2.03], "Ti110": [7.77, 0.55, 7.59]}}, "gap_in_hse06_ev": 5.66, "gap_in_r2scan_ev": 4.55, "levels": [{"charges": "+2/+1", "above_valence_edge_in_hse06_ev": 2.51, "below_conduction_edge_in_hse06_ev": 3.15, "above_valence_edge_in_r2scan_ev": 2.02}, {"charges": "+1/0", "above_valence_edge_in_hse06_ev": 4.69, "below_conduction_edge_in_hse06_ev": 0.96, "above_valence_edge_in_r2scan_ev": 3.82}, {"charges": "0/−1", "above_valence_edge_in_hse06_ev": 4.79, "below_conduction_edge_in_hse06_ev": 0.87, "above_valence_edge_in_r2scan_ev": 3.78}], "vertical_levels": [{"from_charge": "+2", "to_charge": "+1", "above_valence_edge_in_hse06_ev": 4.09, "below_conduction_edge_in_hse06_ev": 1.57}, {"from_charge": "+1", "to_charge": "+2", "above_valence_edge_in_hse06_ev": 1.03, "below_conduction_edge_in_hse06_ev": 4.63}, {"from_charge": "0", "to_charge": "+1", "above_valence_edge_in_hse06_ev": 3.12, "below_conduction_edge_in_hse06_ev": 2.54}, {"from_charge": "−1", "to_charge": "0", "above_valence_edge_in_hse06_ev": 3.03, "below_conduction_edge_in_hse06_ev": 2.63}], "u_by_charge_in_hse06_ev": {"+1": 2.18, "0": 0.1}, "states_in_hse06": [{"charge": "+2", "unpaired_electrons": 0, "lowest_of_the_charges_tried_at_fermi_levels": "below 2.51 eV", "formation_energy_in_r2scan_ev": -3.88, "correction_included_in_hse06_ev": 1.05, "bonds_of_the_added_Ti": "O at 1.79, O at 1.81, O at 1.90, O at 1.91, O at 2.20 Å", "unpaired_electrons_tried_in_either_method": [0], "starts": {"HSE06": 1, "r²SCAN": 7}, "largest_force_ev_per_angstrom": 0.018, "relaxed_positions_of_atoms_that_moved_over_0.15_angstrom": {"Ca3": [8.12, 7.23, 4.84], "Ca5": [9.82, 3.05, 8.87], "Mg19": [8.45, 4.16, 5.72], "O28": [7.08, 2.04, 7.37], "O29": [11.33, 9.69, 5.88], "O46": [5.98, 6.51, 4.58], "O58": [2.68, 6.53, 3.4], "O70": [6.68, 9.69, 8.84], "O81": [9.11, 10.75, 6.71], "O83": [6.59, 3.8, 5.5], "O84": [8.73, 4.98, 7.48], "O86": [8.58, 0.73, 9.33], "Si93": [5.91, 2.93, 6.62], "Ti110": [7.62, 0.35, 7.74]}}, {"charge": "+1", "unpaired_electrons": 1, "carriers": "on or beside the defect", "lowest_of_the_charges_tried_at_fermi_levels": "above 2.51 eV and below 4.69 eV", "formation_energy_in_r2scan_ev": -1.86, "correction_included_in_hse06_ev": 0.3, "bonds_of_the_added_Ti": "O at 1.88, O at 1.92, O at 2.03, O at 2.06, O at 2.20 Å", "atoms_with_most_spin": [{"atom": "Ti110", "spin": 0.9}], "other_minima": [{"uncorrected_energy_over_this_in_hse06_ev": 0.09, "unpaired_electrons": 1}], "unpaired_electrons_tried_in_either_method": [1], "starts": {"HSE06": 2, "r²SCAN": 10}, "largest_force_ev_per_angstrom": 0.049, "relaxed_positions_of_atoms_that_moved_over_0.15_angstrom": {"Ca3": [8.07, 7.2, 4.92], "Mg16": [6.14, 4.77, 3.75], "Mg19": [8.42, 4.12, 5.76], "O28": [7.04, 2.11, 7.46], "O46": [5.95, 6.47, 4.57], "O52": [6.23, 10.57, 6.58], "O53": [4.34, 7.61, 1.52], "O58": [2.67, 6.55, 3.38], "O70": [6.67, 9.66, 8.79], "O77": [5.43, 8.78, 11.01], "O81": [9.23, 10.69, 6.66], "O83": [6.56, 3.78, 5.49], "O84": [8.71, 4.99, 7.5], "Si92": [5.9, 10.12, 10.2], "Si93": [5.9, 2.92, 6.66], "Ti110": [7.67, 0.32, 7.74]}}, {"charge": "0", "unpaired_electrons": 2, "carriers": "on or beside the defect", "lowest_of_the_charges_tried_at_fermi_levels": "above 4.69 eV and below 4.79 eV", "formation_energy_in_r2scan_ev": 1.97, "bonds_of_the_added_Ti": "O at 1.96, O at 2.06, O at 2.07, O at 2.10 Å", "atoms_with_most_spin": [{"atom": "Ti110", "spin": 1.65}], "other_minima": [{"uncorrected_energy_over_this_in_hse06_ev": 0.45, "unpaired_electrons": 0}], "unpaired_electrons_tried_in_either_method": [0, 2], "starts": {"HSE06": 3, "r²SCAN": 14}, "largest_force_ev_per_angstrom": 0.037, "relaxed_positions_of_atoms_that_moved_over_0.15_angstrom": {"Ca2": [10.31, 6.79, 8.08], "O26": [10.72, 9.01, 8.31], "O28": [7.15, 2.43, 7.13], "O55": [9.47, 7.89, 6.38], "O81": [9.4, 10.64, 6.56], "O84": [8.72, 4.99, 7.51], "O86": [8.94, 0.82, 9.41], "Si108": [10.21, 9.25, 6.8]}}, {"charge": "−1", "unpaired_electrons": 1, "carriers": "on or beside the defect", "lowest_of_the_charges_tried_at_fermi_levels": "above 4.79 eV", "formation_energy_in_r2scan_ev": 5.74, "correction_included_in_hse06_ev": 0.15, "bonds_of_the_added_Ti": "O at 1.82, O at 2.05, O at 2.06, O at 2.09, Si at 2.77 Å", "atoms_with_most_spin": [{"atom": "Ti110", "spin": 0.91}], "other_minima": [{"uncorrected_energy_over_this_in_hse06_ev": 0.74, "unpaired_electrons": 3, "carriers": "some trapped elsewhere in the film"}], "unpaired_electrons_tried_in_either_method": [1, 3], "starts": {"HSE06": 2, "r²SCAN": 25}, "largest_force_ev_per_angstrom": 0.044, "relaxed_positions_of_atoms_that_moved_over_0.15_angstrom": {"Ca1": [10.53, 1.16, 5.21], "Ca3": [8.0, 6.93, 5.3], "Ca4": [2.58, 7.89, 8.1], "Ca5": [9.78, 2.78, 9.02], "Ca11": [6.96, 3.77, 0.02], "Mg16": [6.18, 4.73, 3.76], "Mg18": [1.92, 7.34, 5.08], "Mg19": [8.48, 3.62, 6.14], "Mg20": [3.41, 5.21, 6.92], "O24": [10.58, 4.51, 2.77], "O28": [6.45, 2.03, 7.77], "O29": [11.22, 9.91, 6.03], "O32": [2.86, 1.48, 4.06], "O37": [9.23, 8.62, 1.96], "O39": [11.54, 5.42, 5.15], "O40": [9.96, 3.34, 5.0], "O41": [0.48, 3.07, 4.3], "O42": [9.1, 1.34, 0.43], "O44": [8.11, 5.19, 3.61], "O46": [5.79, 6.36, 4.68], "O47": [4.22, 9.48, 7.77], "O51": [10.83, 7.41, 0.2], "O52": [6.5, 10.5, 6.65], "O54": [8.72, 4.98, 0.97], "O59": [1.71, 9.23, 5.21], "O61": [4.94, 4.17, 7.52], "O62": [3.71, 5.91, 8.81], "O64": [3.61, 6.96, 6.12], "O71": [1.49, 9.94, 7.77], "O73": [9.56, 9.76, 11.2], "O76": [10.48, 1.23, 2.84], "O79": [4.46, 2.22, 5.91], "O81": [9.16, 12.84, 6.96], "O82": [0.75, 0.74, 5.78], "O83": [6.62, 3.58, 5.54], "O84": [8.55, 5.21, 7.31], "O86": [8.79, 0.73, 9.46], "Si93": [5.72, 2.94, 6.72], "Si96": [8.54, 0.15, 10.92], "Si98": [0.87, 10.14, 6.26], "Si106": [11.14, 4.09, 4.25], "Si108": [9.88, 9.53, 7.03], "Ti110": [7.94, 0.62, 7.56]}}], "notes_on_the_results": {"warnings": ["HSE06 often shares a hole between two O in silica, as at five of our six sites of Al there, where spin resonance finds it on one."]}}